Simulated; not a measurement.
{"formula": "BaPt2S3", "space_group": "P4_12_12", "property": "electric field gradients and quadrupole couplings", "method": {"name": "r²SCAN", "program": "dft", "known_error": "In our tests on 74 crystals, 83 quadrupole couplings of various elements lay typically 10% from the measured ones, and within 25% four times in five, though small ones can be far off."}, "notes": ["The gradients are for atoms at rest. Vzz is the tensor's principal value of largest size. A coupling is the size of eQVzz/h, for the isotope's tabulated quadrupole moment Q (Stone, IAEA, INDC(NDS)-0833, 2021). A site's number counts its element's sites in the structure's order.", "Spin–orbit coupling is left out, which can move the gradients at and beside Pt. In our tests it moved some heavy elements' by next to nothing, and Bi's in Bi₂Se₃ by over half.", "The remaining notes are on the crystal's structure and ground state.", "The gap in r²SCAN is typically 20 to 30% too narrow, by our tests."], "values": {"sites": {"Ba": {"Vzz_1e21_V_per_m2": 4.86, "asymmetry": 0.37, "isotope": "137Ba", "quadrupole_coupling_size_MHz": 27.7, "highest_NQR_line_MHz": 14.2}, "Pt": {"Vzz_1e21_V_per_m2": null}, "S1": {"Vzz_1e21_V_per_m2": 2.55, "asymmetry": 0.23, "Vzz_axis": "along c", "isotope": "33S", "quadrupole_coupling_size_MHz": 4.28, "highest_NQR_line_MHz": 2.16}, "S2": {"Vzz_1e21_V_per_m2": -9.27, "asymmetry": 0.34, "Vzz_axis": "at 86° to its shortest bond (to Pt)", "isotope": "33S", "quadrupole_coupling_size_MHz": 15.6, "highest_NQR_line_MHz": 7.93}}}, "structure": {"cell": {"a": 6.815, "c": 12.387}, "sites": [["Ba", "4a", 0.1768, 0.1768, 0], ["Pt", "8b", 0.0062, 0.25, 0.3749], ["S", "4a", 0.7444, 0.7444, 0], ["S", "8b", 0.165, 0.256, 0.7461]], "relaxed_in": "r²SCAN", "starting_structure": "a measured one from the Crystallography Open Database"}, "ground_state": {"method": "r²SCAN", "program": "dft", "energy_above_hull_meV_per_atom": 0, "magnetic_order": "none"}, "notes_on_the_results": {"notes": ["In 10²¹ V/m², Vzz comes out as +23.3 (asymmetry 0.62) at Pt. That isn't given as a value, since it's what is left of large parts that cancel, on which our codes have disagreed.", "By Löwdin's projections, S1's p orbital along the axis of Vzz holds 1.42 electrons, and the two across it 1.49 each on average; S2's p orbital along the axis of Vzz holds 1.73 electrons, and the two across it 1.48 each on average. These counts move charge from anions to cations, so they compare only between sites with like neighbours, and to about 0.03 electron. In our tests such counts followed large changes of a gradient, but not always those of about 10%."]}, "run_times": {"this_property": ["r²SCAN single point with electric field gradients (24 atoms, 64 k-points): 30 s on 4 vCPUs (AMD EPYC).", "r²SCAN single point (24 atoms, 64 k-points): 47 s on 4 vCPUs (AMD EPYC).", "Together these used 5.1 vCPU-minutes."]}}